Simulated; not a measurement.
{"formula": "NaLuPdO3", "space_group": "C2/m", "property": "refractive index and optical absorption", "method": {"name": "r²SCAN by independent particles, moved to HSE06's gap, without excitons, local fields, phonons or spin–orbit coupling", "program": "dft", "known_error": "In our tests on 54 crystals with direct gaps over 1.2 eV, it missed the refractive index measured below the gap by 3% on average, while Abbe numbers were about a quarter too high, and absorption near the edge was often only half the measured."}, "notes": ["r²SCAN puts lutetium's filled 4f level too high, so it may form the valence top here or mix into it, where a real crystal's doesn't.", "The onsets share the error of HSE06's gap. We have no test on such crystals, and in our tests on nine compounds of Pd, Pt or Ir without moments, none an oxide, fluoride or chloride, HSE06 missed the measured gap by 0.3 eV on average, either way."], "caution": "Some of these results are doubtful; see the notes after them.", "values": {"refractive_index_at_long_wavelengths": 2.26, "electronic_permittivity": 5.1, "refractive_index_at_589_nm": 2.4, "refractive_index_at_589_nm_by_polarisation": {"at 7° from c": 2.14, "nearly perpendicular to the bc plane": 2.32, "along b": 2.71}, "birefringence_at_long_wavelengths": 0.405, "birefringence_at_589_nm": 0.57, "abbe_number": null, "onset_of_direct_absorption_at_1_per_μm_eV": 2.83, "onset_above_band_gap_eV": 0.53, "onset_of_direct_absorption_at_10_per_μm_eV": 3.2, "direct_absorption_at_589_nm_per_μm": 0, "efficiency_of_an_ideal_solar_cell_0.5_μm_thick_by_direct_absorption_percent": 7.0}, "structure": {"cell": {"a": 12.6, "b": 3.819, "c": 6.594, "beta": 104.91}, "sites": [["Na", "4i", 0.1527, 0, 0.0728], ["Lu", "4i", 0.1504, 0, 0.5824], ["Pd", "4i", 0.4954, 0, 0.7568], ["O", "4i", 0.005, 0, 0.296], ["O", "4i", 0.3271, 0, 0.6437], ["O", "4i", 0.3397, 0, 0.2073]], "relaxed_in": "r²SCAN", "starting_structure": "a guess, made by putting other elements into a structure that a learned potential had relaxed, and scaling its cell"}, "ground_state": {"method": "r²SCAN", "program": "dft", "energy_above_hull_meV_per_atom": 110, "magnetic_order": "none"}, "notes_on_the_results": {"notes": ["Every transition is moved up by 1.34 eV, which makes the least direct gap 2.59 eV, as in HSE06. The band gap in HSE06 is 2.30 eV, and without phonons nothing is absorbed between the two.", "The transition across r²SCAN's least direct gap, at Γ, is weak: its Kane energy 2|p|²/m is 0.05 eV, as a mean over polarisations. The first transition at that point whose mean Kane energy is 1 eV or more lies 1.00 eV higher.", "Some polarisation reaches 1 per μm at 2.61 eV, and at 3.05 eV all of them do, a spread of 0.44 eV. The first polarisation lies at 14° from c and the last at 45° from a, 74° apart. In between, the strongest absorption falls back to 1.8 per μm, at 2.84 eV.", "Up to 10 eV, the mean ε₂, smoothed by 0.1 eV, has peaks of 3.7 at 3.9 eV, 5.9 at 4.9 eV, 4.0 at 6.9 eV and 5.1 at 7.9 eV.", "The mean index rises by 0.1676 from 656 to 486 nm, for an Abbe number of 8.4, which doesn't count, since the crystal absorbs at or near those wavelengths.", "Sunlight (AM1.5G) offers 9.0 mA/cm² above the band gap of 2.30 eV, of which a film 500 nm thick on a mirror, with no reflection at its front, absorbs 3.8 by direct transitions. With only the radiative loss of a perfect absorber with that gap, a film's efficiency would be 7.0%. That is as uncertain as the absorption near the edge.", "The shift exceeds the gap that it corrects, so the strength of the absorption near the edge is uncertain.", "The remaining notes are on the crystal's structure and ground state.", "In our tests on compounds of Rh, Ir, Pd, Pt or Au with oxygen or a halogen, so narrow a gap in r²SCAN was typically 45 to 65% narrower than HSE06's, which may itself be too wide."]}, "run_times": {"this_property": ["HSE06 single point with band energies (12 atoms, 108 k-points, bands at 5 k-points): 42 s on 16 vCPUs (Intel Xeon).", "r²SCAN single point with independent-particle optics (12 atoms, 225 k-points, 125 bands, k·p interpolation between the k-points): 2.0 min on 4 vCPUs (Intel Xeon).", "r²SCAN single point with independent-particle optics (12 atoms, 225 k-points, 1 k-point for the optics, 36 empty bands): 49 s on 4 vCPUs (Intel Xeon).", "Together these used 23 vCPU-minutes."]}}